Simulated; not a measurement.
{"formula": "Y2Mo4Cu3C3", "space_group": "C2/c", "property": "electric field gradients and quadrupole couplings", "method": {"name": "r²SCAN", "program": "dft", "known_error": "In our tests on 74 crystals, 83 quadrupole couplings of various elements lay typically 10% from the measured ones, and within 25% four times in five, though small ones can be far off."}, "notes": ["The gradients are for atoms at rest. Vzz is the tensor's principal value of largest size. A coupling is the size of eQVzz/h, for the isotope's tabulated quadrupole moment Q (Stone, IAEA, INDC(NDS)-0833, 2021). A site's number counts its element's sites in the structure's order."], "values": {"sites": {"Y": {"Vzz_1e21_V_per_m2": 9.76, "asymmetry": 0.21}, "Mo1": {"Vzz_1e21_V_per_m2": -2.44, "asymmetry": 0.59, "isotope": "95Mo", "quadrupole_coupling_size_MHz": 1.3, "highest_NQR_line_MHz": 0.368}, "Mo2": {"Vzz_1e21_V_per_m2": -2.69, "asymmetry": 0.32, "isotope": "95Mo", "quadrupole_coupling_size_MHz": 1.43, "highest_NQR_line_MHz": 0.421}, "Cu1": {"Vzz_1e21_V_per_m2": 3.04, "asymmetry": 0.27, "Vzz_axis": "along b", "isotope": "63Cu", "quadrupole_coupling_size_MHz": 16.2, "highest_NQR_line_MHz": 8.18}, "Cu2": {"Vzz_1e21_V_per_m2": 3.16, "asymmetry": 0.12, "Vzz_axis": "at 61° to its shortest bond (to Cu)", "isotope": "63Cu", "quadrupole_coupling_size_MHz": 16.8, "highest_NQR_line_MHz": 8.43}, "C1": {"Vzz_1e21_V_per_m2": 1.34, "asymmetry": 0.31}, "C2": {"Vzz_1e21_V_per_m2": -0.87, "asymmetry": 0.2}}}, "structure": {"cell": {"a": 9.399, "b": 5.435, "c": 13.703, "beta": 104.09}, "sites": [["Y", "8f", 0.0368, 0.0816, 0.876], ["Mo", "8f", 0.1114, 0.4023, 0.0801], ["Mo", "8f", 0.2291, 0.4225, 0.4198], ["Cu", "4e", 0, 0.4168, 0.25], ["Cu", "8f", 0.2484, 0.1602, 0.2529], ["C", "4c", 0.25, 0.25, 0], ["C", "8f", 0.087, 0.2615, 0.4996]], "relaxed_in": "r²SCAN", "starting_structure": "a calculated one from the Open Quantum Materials Database"}, "ground_state": {"method": "r²SCAN", "program": "dft", "energy_above_hull_meV_per_atom": 72, "magnetic_order": "none"}, "notes_on_the_results": {"notes": ["By Löwdin's projections, Cu1's d orbitals hold 9.68 electrons, and dxy + dx²−y² − (dxz + dyz)/2 − dz² is −0.03, with z along the axis of Vzz; Cu2's d orbitals hold 9.67 electrons, and dxy + dx²−y² − (dxz + dyz)/2 − dz² is −0.04, with z along the axis of Vzz. These counts move charge from anions to cations, so they compare only between sites with like neighbours, and to about 0.03 electron. A positive imbalance makes Vzz more positive, but uneven p orbitals, which aren't counted, often outweigh it.", "At Y, Mo1, Mo2, C1 and C2, a coarser mesh of k-points may change the gradient by up to a quarter, or by 0.04 × 10²¹ V/m² where it is small."]}, "run_times": {"this_property": ["r²SCAN single point with electric field gradients, 2 runs (24 atoms): 45 s (300 k-points) and 1.7 min (576 k-points) on 16 vCPUs (Intel Xeon).", "r²SCAN single point (24 atoms, 300 k-points): 80 s on 16 vCPUs (Intel Xeon).", "Together these used 60 vCPU-minutes."]}}